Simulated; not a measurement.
{"material": "amorphous Mg₀.₆Si₀.₄O₁.₀₂N₀.₂₅ on 4H-SiC", "family": "amorphous insulators on GaN and silicon carbide", "design": {"channel": "4H-SiC", "host": "Mg", "guest": "Si", "share": 0.4, "nitrogen": 0.2}, "what": "one periodic stack of amorphous Mg₀.₆Si₀.₄O₁.₀₂N₀.₂₅ and 4H-SiC(0001), with two interfaces", "formula": "Mg32C120H24N16O62Si141", "method": "Quenched from the melt with the learned potential PET-MAD, and partly relaxed in r²SCAN with the channel's inner planes held. The barriers use this stack's line-up, HSE06 edges for the channel, and dielectric-dependent PBE0 edges for the vibrating glass. The channel is two mirrored halves, whose backs are capped with hydrogen and face each other across a gap.", "check_against_measurements": {"summary": "Barriers for holes were compared with 18 photoemission values from three groups, mostly of simple oxides on GaN. A change of insulator within one group's values was 0.63 eV off, against 1.03 eV for predicting no change, but among the metal oxides alone it was hardly better than predicting no change. Barriers for electrons failed the same check (1.6 eV off, no better than no change), and oxynitrides, the interface's own dipole and the other properties are unchecked.", "properties": {"barrier for holes": {"bar": "missed, with an error in a change of 0.63 eV, where 0.5 was allowed and predicting no change gives 1.03", "least_change_taken_as_resolved": "0.65 eV"}}, "failed": {"barrier for electrons": "an error in a change of 1.63 eV, against a bar of 0.50 and 1.60 for predicting no change"}}, "known_limit": "Against 12 measured cases on GaN and SiC, ten of this method's conduction edges were within about 0.8 eV, as often high as low. MgO's was about 3 eV too low, and that of an oxide of Al and Ti 1.5 eV too high. So a change in the barrier for electrons between insulators was no better than predicting none.", "caveats": ["By our own rule, a cell is partly crystallised if its cations' strongest Bragg peak is over half a perfect crystal's. Glassy ones have 0.15 to 0.4 of it, and some lie between.", "The hybrid's gaps of these glasses can miss those of real films by about 2 eV either way. Silica's is 9.9 eV against a measured 8.9 (Afanas'ev and Stesmans, 2000), and MgO's barriers on GaN are 2.3 eV for holes and 0.1 for electrons, against a measured 1.2 and 2.8 (Supardan and colleagues, 2019)."], "why_null": "On GaN, this method put the conduction edge about 3 eV too low for MgO, and 1.5 eV too high for an oxide of Al and Ti, so it gives no barrier for electrons for insulators like those.", "quench_ps": 13.8, "partly_crystallised": false, "strongest_bragg_peak_of_the_cations": 0.253, "barriers_ev": {"electrons": null, "holes": 1.279}, "r2scan_gap_at_one_k_point_ev": 2.387, "largest_force_left_ev_angstrom": 0.119, "structure_from_learned_potential": {"lattice_angstrom": [[9.228, 5.328, 0.0], [-9.228, 5.328, 0.0], [0.0, 0.0, 45.686]], "sites_fractional": [["Si", 0.9923, 0.4975, 0.6022], ["Si", 0.1677, 0.8388, 0.5985], ["Si", 0.0017, 0.003, 0.5987], ["Si", 0.1611, 0.3306, 0.5992], ["Si", 0.3301, 0.6616, 0.6015], ["Si", 0.3322, 0.1696, 0.5965], ["Si", 0.4991, 0.4997, 0.5997], ["Si", 0.6637, 0.8352, 0.6028], ["Si", 0.4974, 0.0013, 0.5985], ["Si", 0.663, 0.3346, 0.6], ["Si", 0.8408, 0.6744, 0.6012], ["Si", 0.8293, 0.1726, 0.6], ["C", 0.1642, 0.6667, 0.5881], ["C", 0.3331, 0.0018, 0.5845], ["C", 0.1647, 0.1671, 0.5847], ["C", 0.3317, 0.4987, 0.5863], ["C", 0.4975, 0.8322, 0.5877], ["C", 0.4989, 0.3356, 0.5852], ["C", 0.6676, 0.6702, 0.588], ["C", 0.8313, 0.0027, 0.5883], ["C", 0.6634, 0.1665, 0.5856], ["C", 0.8313, 0.5028, 0.5865], ["C", 0.0024, 0.8379, 0.585], ["C", 0.9965, 0.3345, 0.586], ["Si", 0.1656, 0.666, 0.5455], ["Si", 0.3333, 1.0, 0.5437], ["Si", 0.1661, 0.1666, 0.5439], ["Si", 0.3331, 0.5, 0.5449], ["Si", 0.4997, 0.8327, 0.5453], ["Si", 0.5004, 0.3343, 0.5442], ["Si", 0.6669, 0.6674, 0.5456], ["Si", 0.8325, 0.0003, 0.5454], ["Si", 0.6665, 0.1669, 0.5445], ["Si", 0.8332, 0.5006, 0.5453], ["Si", 0.0003, 0.8337, 0.5442], ["Si", 0.999, 0.3338, 0.5449], ["C", 0.1667, 0.5, 0.5311], ["C", 0.3333, 0.8333, 0.5311], ["C", 0.1667, 1.0, 0.5311], ["C", 0.3333, 0.3333, 0.5311], ["C", 0.5, 0.6667, 0.5311], ["C", 0.5, 0.1667, 0.5311], ["C", 0.6667, 0.5, 0.5311], ["C", 0.8333, 0.8333, 0.5311], ["C", 0.6667, 1.0, 0.5311], ["C", 0.8333, 0.3333, 0.5311], ["C", 0.0, 0.6667, 0.5311], ["C", 0.0, 0.1667, 0.5311], ["Si", 0.1667, 0.5, 0.4896], ["Si", 0.3333, 0.8333, 0.4896], ["Si", 0.1667, 1.0, 0.4896], ["Si", 0.3333, 0.3333, 0.4896], ["Si", 0.5, 0.6667, 0.4896], ["Si", 0.5, 0.1667, 0.4896], ["Si", 0.6667, 0.5, 0.4896], ["Si", 0.8333, 0.8333, 0.4896], ["Si", 0.6667, 1.0, 0.4896], ["Si", 0.8333, 0.3333, 0.4896], ["Si", 0.0, 0.6667, 0.4896], ["Si", 0.0, 0.1667, 0.4896], ["C", 0.1667, 0.6667, 0.4758], ["C", 0.3333, 0.0, 0.4758], ["C", 0.1667, 0.1667, 0.4758], ["C", 0.3333, 0.5, 0.4758], ["C", 0.5, 0.8333, 0.4758], ["C", 0.5, 0.3333, 0.4758], ["C", 0.6667, 0.6667, 0.4758], ["C", 0.8333, 0.0, 0.4758], ["C", 0.6667, 0.1667, 0.4758], ["C", 0.8333, 0.5, 0.4758], ["C", 0.0, 0.8333, 0.4758], ["C", 0.0, 0.3333, 0.4758], ["Si", 0.1667, 0.6667, 0.4345], ["Si", 0.3333, 0.0, 0.4345], ["Si", 0.1667, 0.1667, 0.4345], ["Si", 0.3333, 0.5, 0.4345], ["Si", 0.5, 0.8333, 0.4345], ["Si", 0.5, 0.3333, 0.4345], ["Si", 0.6667, 0.6667, 0.4345], ["Si", 0.8333, 0.0, 0.4345], ["Si", 0.6667, 0.1667, 0.4345], ["Si", 0.8333, 0.5, 0.4345], ["Si", 0.0, 0.8333, 0.4345], ["Si", 0.0, 0.3333, 0.4345], ["C", 1.0, 0.5, 0.4208], ["C", 0.1667, 0.8333, 0.4208], ["C", 0.0, 0.0, 0.4208], ["C", 0.1667, 0.3333, 0.4208], ["C", 0.3333, 0.6667, 0.4208], ["C", 0.3333, 0.1667, 0.4208], ["C", 0.5, 0.5, 0.4208], ["C", 0.6667, 0.8333, 0.4208], ["C", 0.5, 1.0, 0.4208], ["C", 0.6667, 0.3333, 0.4208], ["C", 0.8333, 0.6667, 0.4208], ["C", 0.8333, 0.1667, 0.4208], ["Si", 1.0, 0.5, 0.3794], ["Si", 0.1667, 0.8333, 0.3794], ["Si", 0.0, 0.0, 0.3794], ["Si", 0.1667, 0.3333, 0.3794], ["Si", 0.3333, 0.6667, 0.3794], ["Si", 0.3333, 0.1667, 0.3794], ["Si", 0.5, 0.5, 0.3794], ["Si", 0.6667, 0.8333, 0.3794], ["Si", 0.5, 1.0, 0.3794], ["Si", 0.6667, 0.3333, 0.3794], ["Si", 0.8333, 0.6667, 0.3794], ["Si", 0.8333, 0.1667, 0.3794], ["C", 0.1667, 0.6667, 0.3656], ["C", 0.3333, 0.0, 0.3656], ["C", 0.1667, 0.1667, 0.3656], ["C", 0.3333, 0.5, 0.3656], ["C", 0.5, 0.8333, 0.3656], ["C", 0.5, 0.3333, 0.3656], ["C", 0.6667, 0.6667, 0.3656], ["C", 0.8333, 0.0, 0.3656], ["C", 0.6667, 0.1667, 0.3656], ["C", 0.8333, 0.5, 0.3656], ["C", 0.0, 0.8333, 0.3656], ["C", 0.0, 0.3333, 0.3656], ["H", 0.1667, 0.6667, 0.3422], ["H", 0.3333, 0.0, 0.3422], ["H", 0.1667, 0.1667, 0.3422], ["H", 0.3333, 0.5, 0.3422], ["H", 0.5, 0.8333, 0.3422], ["H", 0.5, 0.3333, 0.3422], ["H", 0.6667, 0.6667, 0.3422], ["H", 0.8333, 0.0, 0.3422], ["H", 0.6667, 0.1667, 0.3422], ["H", 0.8333, 0.5, 0.3422], ["H", 0.0, 0.8333, 0.3422], ["H", 0.0, 0.3333, 0.3422], ["Si", 0.0031, 0.505, 0.999], ["Si", 0.1733, 0.8442, 0.9987], ["Si", 0.0005, 0.0027, 0.9986], ["Si", 0.1753, 0.3433, 0.0013], ["Si", 0.3467, 0.6729, 0.9966], ["Si", 0.3343, 0.173, 0.0025], ["Si", 0.5072, 0.5035, 0.0016], ["Si", 0.6714, 0.8425, 0.0011], ["Si", 0.4994, 0.0099, 0.0009], ["Si", 0.67, 0.3391, 0.0008], ["Si", 0.8337, 0.6696, 0.0001], ["Si", 0.836, 0.1733, 0.9991], ["C", 0.1742, 0.6731, 0.0099], ["C", 0.3334, 0.0049, 0.0154], ["C", 0.1657, 0.1711, 0.0138], ["C", 0.3407, 0.5075, 0.014], ["C", 0.5018, 0.8409, 0.0129], ["C", 0.5037, 0.3367, 0.0151], ["C", 0.6706, 0.6731, 0.0144], ["C", 0.8381, 0.0073, 0.0136], ["C", 0.6693, 0.1717, 0.0137], ["C", 0.8378, 0.5058, 0.0142], ["C", 0.0024, 0.8363, 0.0122], ["C", 0.0053, 0.3399, 0.0134], ["Si", 0.1684, 0.6678, 0.0538], ["Si", 0.3331, 0.0003, 0.0559], ["Si", 0.1657, 0.1671, 0.0553], ["Si", 0.3345, 0.5017, 0.0553], ["Si", 0.4995, 0.8342, 0.0548], ["Si", 0.5009, 0.3337, 0.0559], ["Si", 0.6675, 0.6677, 0.0555], ["Si", 0.8345, 0.0017, 0.055], ["Si", 0.6671, 0.1674, 0.0551], ["Si", 0.8343, 0.501, 0.0553], ["Si", 0.0003, 0.8337, 0.0546], ["Si", 0.0007, 0.3343, 0.0549], ["C", 0.1667, 0.5, 0.0688], ["C", 0.3333, 0.8333, 0.0688], ["C", 0.1667, 1.0, 0.0688], ["C", 0.3333, 0.3333, 0.0688], ["C", 0.5, 0.6667, 0.0688], ["C", 0.5, 0.1667, 0.0688], ["C", 0.6667, 0.5, 0.0688], ["C", 0.8333, 0.8333, 0.0688], ["C", 0.6667, 1.0, 0.0688], ["C", 0.8333, 0.3333, 0.0688], ["C", 0.0, 0.6667, 0.0688], ["C", 0.0, 0.1667, 0.0688], ["Si", 0.1667, 0.5, 0.1102], ["Si", 0.3333, 0.8333, 0.1102], ["Si", 0.1667, 1.0, 0.1102], ["Si", 0.3333, 0.3333, 0.1102], ["Si", 0.5, 0.6667, 0.1102], ["Si", 0.5, 0.1667, 0.1102], ["Si", 0.6667, 0.5, 0.1102], ["Si", 0.8333, 0.8333, 0.1102], ["Si", 0.6667, 1.0, 0.1102], ["Si", 0.8333, 0.3333, 0.1102], ["Si", 0.0, 0.6667, 0.1102], ["Si", 0.0, 0.1667, 0.1102], ["C", 0.1667, 0.6667, 0.124], ["C", 0.3333, 0.0, 0.124], ["C", 0.1667, 0.1667, 0.124], ["C", 0.3333, 0.5, 0.124], ["C", 0.5, 0.8333, 0.124], ["C", 0.5, 0.3333, 0.124], ["C", 0.6667, 0.6667, 0.124], ["C", 0.8333, 0.0, 0.124], ["C", 0.6667, 0.1667, 0.124], ["C", 0.8333, 0.5, 0.124], ["C", 0.0, 0.8333, 0.124], ["C", 0.0, 0.3333, 0.124], ["Si", 0.1667, 0.6667, 0.1653], ["Si", 0.3333, 0.0, 0.1653], ["Si", 0.1667, 0.1667, 0.1653], ["Si", 0.3333, 0.5, 0.1653], ["Si", 0.5, 0.8333, 0.1653], ["Si", 0.5, 0.3333, 0.1653], ["Si", 0.6667, 0.6667, 0.1653], ["Si", 0.8333, 0.0, 0.1653], ["Si", 0.6667, 0.1667, 0.1653], ["Si", 0.8333, 0.5, 0.1653], ["Si", 0.0, 0.8333, 0.1653], ["Si", 0.0, 0.3333, 0.1653], ["C", 1.0, 0.5, 0.179], ["C", 0.1667, 0.8333, 0.179], ["C", 0.0, 0.0, 0.179], ["C", 0.1667, 0.3333, 0.179], ["C", 0.3333, 0.6667, 0.179], ["C", 0.3333, 0.1667, 0.179], ["C", 0.5, 0.5, 0.179], ["C", 0.6667, 0.8333, 0.179], ["C", 0.5, 1.0, 0.179], ["C", 0.6667, 0.3333, 0.179], ["C", 0.8333, 0.6667, 0.179], ["C", 0.8333, 0.1667, 0.179], ["Si", 1.0, 0.5, 0.2204], ["Si", 0.1667, 0.8333, 0.2204], ["Si", 0.0, 0.0, 0.2204], ["Si", 0.1667, 0.3333, 0.2204], ["Si", 0.3333, 0.6667, 0.2204], ["Si", 0.3333, 0.1667, 0.2204], ["Si", 0.5, 0.5, 0.2204], ["Si", 0.6667, 0.8333, 0.2204], ["Si", 0.5, 1.0, 0.2204], ["Si", 0.6667, 0.3333, 0.2204], ["Si", 0.8333, 0.6667, 0.2204], ["Si", 0.8333, 0.1667, 0.2204], ["C", 0.1667, 0.6667, 0.2343], ["C", 0.3333, 0.0, 0.2343], ["C", 0.1667, 0.1667, 0.2343], ["C", 0.3333, 0.5, 0.2343], ["C", 0.5, 0.8333, 0.2343], ["C", 0.5, 0.3333, 0.2343], ["C", 0.6667, 0.6667, 0.2343], ["C", 0.8333, 0.0, 0.2343], ["C", 0.6667, 0.1667, 0.2343], ["C", 0.8333, 0.5, 0.2343], ["C", 0.0, 0.8333, 0.2343], ["C", 0.0, 0.3333, 0.2343], ["H", 0.1667, 0.6667, 0.2577], ["H", 0.3333, 0.0, 0.2577], ["H", 0.1667, 0.1667, 0.2577], ["H", 0.3333, 0.5, 0.2577], ["H", 0.5, 0.8333, 0.2577], ["H", 0.5, 0.3333, 0.2577], ["H", 0.6667, 0.6667, 0.2577], ["H", 0.8333, 0.0, 0.2577], ["H", 0.6667, 0.1667, 0.2577], ["H", 0.8333, 0.5, 0.2577], ["H", 0.0, 0.8333, 0.2577], ["H", 0.0, 0.3333, 0.2577], ["O", 0.2435, 0.4771, 0.7252], ["Mg", 0.5995, 0.1206, 0.9276], ["Si", 0.7521, 0.4282, 0.7078], ["O", 0.0139, 0.5096, 0.7853], ["O", 0.4612, 0.3618, 0.8703], ["Si", 0.1657, 0.2405, 0.77], ["O", 0.8075, 0.9937, 0.6842], ["Si", 0.362, 0.4907, 0.9481], ["Si", 0.1093, 0.7337, 0.8796], ["O", 0.8269, 0.0823, 0.8732], ["O", 0.0851, 0.1722, 0.9081], ["O", 0.327, 0.1651, 0.9669], ["O", 0.7126, 0.6368, 0.8501], ["O", 0.4967, 0.4906, 0.6361], ["O", 0.9052, 0.9005, 0.8195], ["N", 0.0407, 0.2818, 0.6933], ["Si", 0.3377, 0.0199, 0.648], ["Mg", 0.5459, 0.5593, 0.8876], ["O", 0.6833, 0.5142, 0.914], ["Mg", 0.3128, 0.4611, 0.656], ["O", 0.7995, 0.3163, 0.9153], ["Mg", 0.3114, 0.2513, 0.9018], ["Mg", 0.4195, 0.9726, 0.8159], ["O", 0.8226, 0.1894, 0.6369], ["Si", 0.4096, 0.7897, 0.8564], ["N", 0.3816, 0.0926, 0.9151], ["O", 0.474, 0.0024, 0.6351], ["Mg", 0.1603, 0.6653, 0.6533], ["O", 0.0434, 0.8909, 0.6855], ["Mg", 0.0562, 0.7648, 0.7146], ["O", 0.9101, 0.3033, 0.8246], ["O", 0.2182, 0.8941, 0.7874], ["O", 0.529, 0.8963, 0.6888], ["O", 0.3273, 0.6857, 0.7592], ["Mg", 0.711, 0.7697, 0.7573], ["Mg", 0.352, 0.7856, 0.7159], ["O", 0.9057, 0.77, 0.7522], ["O", 0.0187, 0.25, 0.7804], ["Mg", 0.9585, 0.1117, 0.8178], ["O", 0.1727, 0.6735, 0.6945], ["O", 0.6137, 0.7009, 0.6878], ["N", 0.3473, 0.3413, 0.6915], ["Mg", 0.6819, 0.8879, 0.891], ["O", 0.264, 0.9041, 0.7308], ["O", 0.6902, 0.3278, 0.8539], ["O", 0.4759, 0.0254, 0.9651], ["Mg", 0.9173, 0.8016, 0.8553], ["N", 0.1771, 0.8659, 0.6379], ["O", 0.8969, 0.9043, 0.8914], ["Mg", 0.7246, 0.1511, 0.8464], ["O", 0.9173, 0.5478, 0.7195], ["O", 0.5114, 0.9689, 0.8582], ["Si", 0.5212, 0.2997, 0.8447], ["N", 0.8703, 0.7107, 0.6377], ["Mg", 0.2886, 0.1242, 0.714], ["O", 0.6546, 0.8369, 0.6391], ["Mg", 0.8845, 0.4738, 0.83], ["O", 0.6387, 0.6773, 0.7969], ["O", 0.8129, 0.6564, 0.9632], ["Mg", 0.3602, 0.009, 0.8756], ["O", 0.9833, 0.4902, 0.9628], ["Si", 0.8159, 0.3443, 0.6515], ["Si", 0.6663, 0.5017, 0.9487], ["Mg", 0.7974, 0.4601, 0.8893], ["O", 0.5315, 0.7417, 0.8607], ["O", 0.138, 0.8759, 0.8592], ["O", 0.5687, 0.9276, 0.9209], ["Mg", 0.9606, 0.8341, 0.9331], ["Si", 0.1939, 0.3141, 0.7092], ["O", 0.5581, 0.4017, 0.8145], ["Mg", 0.5316, 0.5117, 0.711], ["O", 0.1921, 0.8823, 0.9626], ["O", 0.7463, 0.9794, 0.7537], ["N", 0.5004, 0.0079, 0.7742], ["O", 0.3373, 0.1605, 0.6329], ["Mg", 0.6835, 0.6241, 0.6573], ["O", 0.0436, 0.7408, 0.9103], ["Mg", 0.1964, 0.0667, 0.8319], ["Si", 0.3421, 0.9884, 0.7611], ["Si", 0.5475, 0.7905, 0.9406], ["O", 0.9763, 0.5899, 0.8638], ["O", 0.0122, 0.0038, 0.6355], ["N", 0.6869, 0.3584, 0.9629], ["Si", 0.0131, 0.8598, 0.6515], ["O", 0.9962, 0.9993, 0.9628], ["Si", 0.8378, 0.3446, 0.9498], ["Mg", 0.4895, 0.321, 0.6612], ["O", 0.0807, 0.1307, 0.8532], ["Mg", 0.5811, 0.2599, 0.7682], ["O", 0.6641, 0.4815, 0.6864], ["O", 0.8257, 0.5801, 0.8039], ["Mg", 0.6853, 0.8279, 0.825], ["N", 0.1394, 0.1773, 0.7356], ["O", 0.3364, 0.7582, 0.8244], ["O", 0.6729, 0.8538, 0.9659], ["Mg", 0.0159, 0.1813, 0.9459], ["O", 0.666, 0.4136, 0.739], ["N", 0.7726, 0.3023, 0.6884], ["Si", 0.6801, 0.057, 0.7756], ["O", 0.2742, 0.7486, 0.88], ["O", 0.3806, 0.1541, 0.7543], ["Mg", 0.0201, 0.8982, 0.7838], ["Mg", 0.209, 0.6905, 0.7903], ["O", 0.2013, 0.3609, 0.9644], ["O", 0.5183, 0.6108, 0.7444], ["Mg", 0.9068, 0.102, 0.7205], ["Mg", 0.8607, 0.5672, 0.7613], ["O", 0.1525, 0.3113, 0.6341], ["Si", 0.977, 0.0796, 0.8817], ["O", 0.1426, 0.1177, 0.7941], ["N", 0.8404, 0.1946, 0.9619], ["N", 0.6599, 0.3238, 0.6368], ["Si", 0.9284, 0.332, 0.7887], ["O", 0.3555, 0.4458, 0.9148], ["O", 0.318, 0.64, 0.6372], ["N", 0.5116, 0.4912, 0.964], ["O", 0.3988, 0.0867, 0.6803], ["N", 0.4019, 0.1284, 0.8376], ["Mg", 0.5975, 0.0971, 0.6759], ["Mg", 0.9756, 0.1568, 0.6582], ["Si", 0.3341, 0.0345, 0.9491], ["Si", 0.6805, 0.5765, 0.816], ["N", 0.7665, 0.2441, 0.7723], ["O", 0.7122, 0.0182, 0.8103], ["O", 0.5996, 0.7137, 0.9171], ["N", 0.9769, 0.4844, 0.6398], ["Si", 0.3522, 0.5504, 0.7534], ["Mg", 0.038, 0.4646, 0.7027], ["O", 0.2957, 0.4102, 0.7759], ["Si", 0.65, 0.858, 0.6761], ["N", 0.3843, 0.6616, 0.9587]]}, "structure_after_r2scan": {"lattice_angstrom": [[9.228, 5.328, 0.0], [-9.228, 5.328, 0.0], [0.0, 0.0, 45.686]], "sites_fractional": [["Si", 0.9897, 0.4913, 0.6022], ["Si", 0.1664, 0.8339, 0.5985], ["Si", 0.0005, 0.9983, 0.5992], ["Si", 0.1592, 0.3258, 0.5993], ["Si", 0.3292, 0.6572, 0.6014], ["Si", 0.3312, 0.1646, 0.5967], ["Si", 0.4972, 0.4946, 0.5998], ["Si", 0.6614, 0.8306, 0.6025], ["Si", 0.4969, 0.9972, 0.5983], ["Si", 0.6618, 0.3315, 0.5996], ["Si", 0.8394, 0.6704, 0.601], ["Si", 0.8279, 0.1673, 0.5996], ["C", 0.1626, 0.6623, 0.5882], ["C", 0.3321, 0.9977, 0.5845], ["C", 0.1639, 0.163, 0.5851], ["C", 0.3302, 0.4944, 0.5863], ["C", 0.4962, 0.8287, 0.5873], ["C", 0.4969, 0.3311, 0.5851], ["C", 0.6659, 0.666, 0.588], ["C", 0.8304, 0.9983, 0.5884], ["C", 0.6625, 0.1633, 0.5854], ["C", 0.8305, 0.4995, 0.5862], ["C", 0.0014, 0.8345, 0.5851], ["C", 0.9954, 0.3303, 0.5858], ["Si", 0.1652, 0.6651, 0.5456], ["Si", 0.333, 0.9993, 0.5438], ["Si", 0.166, 0.166, 0.5442], ["Si", 0.3328, 0.499, 0.545], ["Si", 0.4994, 0.832, 0.5453], ["Si", 0.4999, 0.3334, 0.5443], ["Si", 0.6665, 0.6665, 0.5457], ["Si", 0.8326, 0.9996, 0.5455], ["Si", 0.6662, 0.1662, 0.5445], ["Si", 0.8331, 0.5001, 0.5452], ["Si", 0.0003, 0.8333, 0.5443], ["Si", 0.9989, 0.3332, 0.5449], ["C", 0.1667, 0.5, 0.5311], ["C", 0.3333, 0.8333, 0.5311], ["C", 0.1667, 1.0, 0.5311], ["C", 0.3333, 0.3333, 0.5311], ["C", 0.5, 0.6667, 0.5311], ["C", 0.5, 0.1667, 0.5311], ["C", 0.6667, 0.5, 0.5311], ["C", 0.8333, 0.8333, 0.5311], ["C", 0.6667, 1.0, 0.5311], ["C", 0.8333, 0.3333, 0.5311], ["C", 0.0, 0.6667, 0.5311], ["C", 0.0, 0.1667, 0.5311], ["Si", 0.1667, 0.5, 0.4896], ["Si", 0.3333, 0.8333, 0.4896], ["Si", 0.1667, 1.0, 0.4896], ["Si", 0.3333, 0.3333, 0.4896], ["Si", 0.5, 0.6667, 0.4896], ["Si", 0.5, 0.1667, 0.4896], ["Si", 0.6667, 0.5, 0.4896], ["Si", 0.8333, 0.8333, 0.4896], ["Si", 0.6667, 1.0, 0.4896], ["Si", 0.8333, 0.3333, 0.4896], ["Si", 0.0, 0.6667, 0.4896], ["Si", 0.0, 0.1667, 0.4896], ["C", 0.1667, 0.6667, 0.4758], ["C", 0.3333, 0.0, 0.4758], ["C", 0.1667, 0.1667, 0.4758], ["C", 0.3333, 0.5, 0.4758], ["C", 0.5, 0.8333, 0.4758], ["C", 0.5, 0.3333, 0.4758], ["C", 0.6667, 0.6667, 0.4758], ["C", 0.8333, 0.0, 0.4758], ["C", 0.6667, 0.1667, 0.4758], ["C", 0.8333, 0.5, 0.4758], ["C", 0.0, 0.8333, 0.4758], ["C", 0.0, 0.3333, 0.4758], ["Si", 0.1667, 0.6667, 0.4345], ["Si", 0.3333, 0.0, 0.4345], ["Si", 0.1667, 0.1667, 0.4345], ["Si", 0.3333, 0.5, 0.4345], ["Si", 0.5, 0.8333, 0.4345], ["Si", 0.5, 0.3333, 0.4345], ["Si", 0.6667, 0.6667, 0.4345], ["Si", 0.8333, 0.0, 0.4345], ["Si", 0.6667, 0.1667, 0.4345], ["Si", 0.8333, 0.5, 0.4345], ["Si", 0.0, 0.8333, 0.4345], ["Si", 0.0, 0.3333, 0.4345], ["C", 1.0, 0.5, 0.4208], ["C", 0.1667, 0.8333, 0.4208], ["C", 0.0, 0.0, 0.4208], ["C", 0.1667, 0.3333, 0.4208], ["C", 0.3333, 0.6667, 0.4208], ["C", 0.3333, 0.1667, 0.4208], ["C", 0.5, 0.5, 0.4208], ["C", 0.6667, 0.8333, 0.4208], ["C", 0.5, 1.0, 0.4208], ["C", 0.6667, 0.3333, 0.4208], ["C", 0.8333, 0.6667, 0.4208], ["C", 0.8333, 0.1667, 0.4208], ["Si", 1.0, 0.5, 0.3794], ["Si", 0.1667, 0.8333, 0.3794], ["Si", 0.0, 0.0, 0.3794], ["Si", 0.1667, 0.3333, 0.3794], ["Si", 0.3333, 0.6667, 0.3794], ["Si", 0.3333, 0.1667, 0.3794], ["Si", 0.5, 0.5, 0.3794], ["Si", 0.6667, 0.8333, 0.3794], ["Si", 0.5, 1.0, 0.3794], ["Si", 0.6667, 0.3333, 0.3794], ["Si", 0.8333, 0.6667, 0.3794], ["Si", 0.8333, 0.1667, 0.3794], ["C", 0.1667, 0.6667, 0.3656], ["C", 0.3333, 0.0, 0.3656], ["C", 0.1667, 0.1667, 0.3656], ["C", 0.3333, 0.5, 0.3656], ["C", 0.5, 0.8333, 0.3656], ["C", 0.5, 0.3333, 0.3656], ["C", 0.6667, 0.6667, 0.3656], ["C", 0.8333, 0.0, 0.3656], ["C", 0.6667, 0.1667, 0.3656], ["C", 0.8333, 0.5, 0.3656], ["C", 0.0, 0.8333, 0.3656], ["C", 0.0, 0.3333, 0.3656], ["H", 0.1667, 0.6667, 0.3422], ["H", 0.3333, 0.0, 0.3422], ["H", 0.1667, 0.1667, 0.3422], ["H", 0.3333, 0.5, 0.3422], ["H", 0.5, 0.8333, 0.3422], ["H", 0.5, 0.3333, 0.3422], ["H", 0.6667, 0.6667, 0.3422], ["H", 0.8333, 0.0, 0.3422], ["H", 0.6667, 0.1667, 0.3422], ["H", 0.8333, 0.5, 0.3422], ["H", 0.0, 0.8333, 0.3422], ["H", 0.0, 0.3333, 0.3422], ["Si", 0.0012, 0.501, 0.999], ["Si", 0.1717, 0.8398, 0.9989], ["Si", 0.9991, 0.9983, 0.9986], ["Si", 0.1736, 0.3391, 0.0012], ["Si", 0.3442, 0.6677, 0.9966], ["Si", 0.3333, 0.1688, 0.0022], ["Si", 0.5053, 0.4993, 0.0016], ["Si", 0.6698, 0.8386, 0.001], ["Si", 0.4983, 0.0051, 0.0012], ["Si", 0.6687, 0.3351, 0.001], ["Si", 0.8321, 0.6659, 0.0002], ["Si", 0.8346, 0.1692, 0.9992], ["C", 0.1725, 0.6694, 0.0099], ["C", 0.3326, 0.0015, 0.0154], ["C", 0.1653, 0.1676, 0.0136], ["C", 0.3389, 0.5034, 0.014], ["C", 0.5004, 0.8367, 0.013], ["C", 0.5022, 0.333, 0.0151], ["C", 0.6691, 0.6699, 0.0143], ["C", 0.8367, 0.0033, 0.0136], ["C", 0.6679, 0.168, 0.0139], ["C", 0.8366, 0.5028, 0.0143], ["C", 0.0012, 0.8326, 0.0123], ["C", 0.0043, 0.3367, 0.0135], ["Si", 0.168, 0.667, 0.0538], ["Si", 0.3329, 0.9999, 0.0558], ["Si", 0.1655, 0.1665, 0.0551], ["Si", 0.3342, 0.501, 0.0552], ["Si", 0.4992, 0.8334, 0.0547], ["Si", 0.5005, 0.3329, 0.0557], ["Si", 0.6672, 0.6672, 0.0553], ["Si", 0.8343, 0.001, 0.0548], ["Si", 0.6668, 0.1667, 0.0551], ["Si", 0.8341, 0.5006, 0.0552], ["Si", 1.0, 0.8329, 0.0546], ["Si", 0.0007, 0.3337, 0.0548], ["C", 0.1667, 0.5, 0.0688], ["C", 0.3333, 0.8333, 0.0688], ["C", 0.1667, 1.0, 0.0688], ["C", 0.3333, 0.3333, 0.0688], ["C", 0.5, 0.6667, 0.0688], ["C", 0.5, 0.1667, 0.0688], ["C", 0.6667, 0.5, 0.0688], ["C", 0.8333, 0.8333, 0.0688], ["C", 0.6667, 1.0, 0.0688], ["C", 0.8333, 0.3333, 0.0688], ["C", 0.0, 0.6667, 0.0688], ["C", 0.0, 0.1667, 0.0688], ["Si", 0.1667, 0.5, 0.1102], ["Si", 0.3333, 0.8333, 0.1102], ["Si", 0.1667, 1.0, 0.1102], ["Si", 0.3333, 0.3333, 0.1102], ["Si", 0.5, 0.6667, 0.1102], ["Si", 0.5, 0.1667, 0.1102], ["Si", 0.6667, 0.5, 0.1102], ["Si", 0.8333, 0.8333, 0.1102], ["Si", 0.6667, 1.0, 0.1102], ["Si", 0.8333, 0.3333, 0.1102], ["Si", 0.0, 0.6667, 0.1102], ["Si", 0.0, 0.1667, 0.1102], ["C", 0.1667, 0.6667, 0.124], ["C", 0.3333, 0.0, 0.124], ["C", 0.1667, 0.1667, 0.124], ["C", 0.3333, 0.5, 0.124], ["C", 0.5, 0.8333, 0.124], ["C", 0.5, 0.3333, 0.124], ["C", 0.6667, 0.6667, 0.124], ["C", 0.8333, 0.0, 0.124], ["C", 0.6667, 0.1667, 0.124], ["C", 0.8333, 0.5, 0.124], ["C", 0.0, 0.8333, 0.124], ["C", 0.0, 0.3333, 0.124], ["Si", 0.1667, 0.6667, 0.1653], ["Si", 0.3333, 0.0, 0.1653], ["Si", 0.1667, 0.1667, 0.1653], ["Si", 0.3333, 0.5, 0.1653], ["Si", 0.5, 0.8333, 0.1653], ["Si", 0.5, 0.3333, 0.1653], ["Si", 0.6667, 0.6667, 0.1653], ["Si", 0.8333, 0.0, 0.1653], ["Si", 0.6667, 0.1667, 0.1653], ["Si", 0.8333, 0.5, 0.1653], ["Si", 0.0, 0.8333, 0.1653], ["Si", 0.0, 0.3333, 0.1653], ["C", 1.0, 0.5, 0.179], ["C", 0.1667, 0.8333, 0.179], ["C", 0.0, 0.0, 0.179], ["C", 0.1667, 0.3333, 0.179], ["C", 0.3333, 0.6667, 0.179], ["C", 0.3333, 0.1667, 0.179], ["C", 0.5, 0.5, 0.179], ["C", 0.6667, 0.8333, 0.179], ["C", 0.5, 1.0, 0.179], ["C", 0.6667, 0.3333, 0.179], ["C", 0.8333, 0.6667, 0.179], ["C", 0.8333, 0.1667, 0.179], ["Si", 1.0, 0.5, 0.2204], ["Si", 0.1667, 0.8333, 0.2204], ["Si", 0.0, 0.0, 0.2204], ["Si", 0.1667, 0.3333, 0.2204], ["Si", 0.3333, 0.6667, 0.2204], ["Si", 0.3333, 0.1667, 0.2204], ["Si", 0.5, 0.5, 0.2204], ["Si", 0.6667, 0.8333, 0.2204], ["Si", 0.5, 1.0, 0.2204], ["Si", 0.6667, 0.3333, 0.2204], ["Si", 0.8333, 0.6667, 0.2204], ["Si", 0.8333, 0.1667, 0.2204], ["C", 0.1667, 0.6667, 0.2343], ["C", 0.3333, 0.0, 0.2343], ["C", 0.1667, 0.1667, 0.2343], ["C", 0.3333, 0.5, 0.2343], ["C", 0.5, 0.8333, 0.2343], ["C", 0.5, 0.3333, 0.2343], ["C", 0.6667, 0.6667, 0.2343], ["C", 0.8333, 0.0, 0.2343], ["C", 0.6667, 0.1667, 0.2343], ["C", 0.8333, 0.5, 0.2343], ["C", 0.0, 0.8333, 0.2343], ["C", 0.0, 0.3333, 0.2343], ["H", 0.1667, 0.6667, 0.2577], ["H", 0.3333, 0.0, 0.2577], ["H", 0.1667, 0.1667, 0.2577], ["H", 0.3333, 0.5, 0.2577], ["H", 0.5, 0.8333, 0.2577], ["H", 0.5, 0.3333, 0.2577], ["H", 0.6667, 0.6667, 0.2577], ["H", 0.8333, 0.0, 0.2577], ["H", 0.6667, 0.1667, 0.2577], ["H", 0.8333, 0.5, 0.2577], ["H", 0.0, 0.8333, 0.2577], ["H", 0.0, 0.3333, 0.2577], ["O", 0.2633, 0.4624, 0.725], ["Mg", 0.6006, 0.1106, 0.928], ["Si", 0.7434, 0.4061, 0.7088], ["O", 0.0102, 0.4816, 0.7847], ["O", 0.4589, 0.3406, 0.8714], ["Si", 0.1656, 0.2133, 0.7706], ["O", 0.7968, 0.9774, 0.6844], ["Si", 0.3596, 0.4826, 0.948], ["Si", 0.1074, 0.7115, 0.8807], ["O", 0.8236, 0.0615, 0.8738], ["O", 0.0825, 0.1565, 0.9082], ["O", 0.3271, 0.1575, 0.9665], ["O", 0.7126, 0.611, 0.8514], ["O", 0.4937, 0.4806, 0.636], ["O", 0.9059, 0.8724, 0.8207], ["N", 0.0361, 0.2633, 0.6948], ["Si", 0.3367, 0.0091, 0.6482], ["Mg", 0.5401, 0.542, 0.888], ["O", 0.6796, 0.5037, 0.9142], ["Mg", 0.3105, 0.4517, 0.6557], ["O", 0.7976, 0.3078, 0.9156], ["Mg", 0.3102, 0.2358, 0.9029], ["Mg", 0.4089, 0.9434, 0.8165], ["O", 0.8186, 0.1811, 0.6364], ["Si", 0.4051, 0.7631, 0.8574], ["N", 0.3787, 0.0783, 0.9151], ["O", 0.4738, 0.9953, 0.6349], ["Mg", 0.1571, 0.6541, 0.6531], ["O", 0.0403, 0.873, 0.6864], ["Mg", 0.0535, 0.742, 0.7152], ["O", 0.9049, 0.278, 0.8248], ["O", 0.2186, 0.8633, 0.7878], ["O", 0.5169, 0.87, 0.689], ["O", 0.3313, 0.6563, 0.7616], ["Mg", 0.7162, 0.7432, 0.7589], ["Mg", 0.3411, 0.7419, 0.7162], ["O", 0.9078, 0.7434, 0.7534], ["O", 0.0225, 0.2259, 0.7821], ["Mg", 0.9539, 0.0817, 0.8178], ["O", 0.164, 0.6422, 0.694], ["O", 0.6044, 0.68, 0.6856], ["N", 0.3391, 0.3183, 0.6899], ["Mg", 0.6777, 0.8705, 0.8915], ["O", 0.2613, 0.8635, 0.7316], ["O", 0.6852, 0.3031, 0.8546], ["O", 0.4748, 0.017, 0.9652], ["Mg", 0.9165, 0.7773, 0.8571], ["N", 0.1752, 0.8575, 0.638], ["O", 0.8965, 0.8862, 0.8922], ["Mg", 0.7205, 0.1267, 0.8466], ["O", 0.9091, 0.5281, 0.7189], ["O", 0.5075, 0.9419, 0.8585], ["Si", 0.5159, 0.275, 0.8458], ["N", 0.869, 0.7034, 0.6377], ["Mg", 0.2873, 0.1071, 0.7142], ["O", 0.6494, 0.8324, 0.6385], ["Mg", 0.8829, 0.4475, 0.8312], ["O", 0.6381, 0.652, 0.7984], ["O", 0.8102, 0.6503, 0.9633], ["Mg", 0.3589, 0.9864, 0.8765], ["O", 0.9808, 0.4839, 0.9629], ["Si", 0.8084, 0.3321, 0.6509], ["Si", 0.664, 0.4952, 0.9489], ["Mg", 0.7865, 0.4435, 0.8889], ["O", 0.5278, 0.7155, 0.8615], ["O", 0.1377, 0.8524, 0.8597], ["O", 0.5658, 0.9164, 0.9206], ["Mg", 0.9622, 0.824, 0.9335], ["Si", 0.1924, 0.296, 0.7095], ["O", 0.5519, 0.3782, 0.816], ["Mg", 0.5145, 0.496, 0.7091], ["O", 0.1898, 0.8748, 0.9628], ["O", 0.7479, 0.9496, 0.7545], ["N", 0.5004, 0.9783, 0.7752], ["O", 0.3362, 0.1502, 0.6331], ["Mg", 0.6837, 0.5996, 0.6576], ["O", 0.0412, 0.725, 0.9109], ["Mg", 0.1932, 0.0441, 0.833], ["Si", 0.3413, 0.954, 0.761], ["Si", 0.5435, 0.7806, 0.9408], ["O", 0.9732, 0.5687, 0.8648], ["O", 0.011, 0.9953, 0.6362], ["N", 0.6855, 0.353, 0.963], ["Si", 0.0115, 0.8501, 0.652], ["O", 0.9942, 0.9928, 0.9628], ["Si", 0.8357, 0.3385, 0.95], ["Mg", 0.4837, 0.3052, 0.6611], ["O", 0.0757, 0.1086, 0.8533], ["Mg", 0.5788, 0.2227, 0.7682], ["O", 0.6541, 0.461, 0.6884], ["O", 0.8208, 0.5493, 0.8047], ["Mg", 0.6849, 0.8014, 0.8263], ["N", 0.1401, 0.1582, 0.7356], ["O", 0.3289, 0.7286, 0.8257], ["O", 0.6699, 0.8485, 0.9658], ["Mg", 0.0133, 0.1737, 0.9455], ["O", 0.6649, 0.3803, 0.7407], ["N", 0.767, 0.2859, 0.6876], ["Si", 0.68, 0.0261, 0.7764], ["O", 0.2711, 0.7236, 0.8814], ["O", 0.379, 0.1186, 0.7531], ["Mg", 0.022, 0.8673, 0.7854], ["Mg", 0.2061, 0.659, 0.7912], ["O", 0.1988, 0.3545, 0.9643], ["O", 0.5264, 0.5864, 0.7455], ["Mg", 0.9059, 0.0775, 0.7212], ["Mg", 0.8582, 0.5372, 0.7621], ["O", 0.1472, 0.3048, 0.6343], ["Si", 0.9745, 0.0606, 0.8821], ["O", 0.1418, 0.087, 0.7938], ["N", 0.8375, 0.1882, 0.962], ["N", 0.6582, 0.3236, 0.6364], ["Si", 0.9269, 0.3044, 0.7889], ["O", 0.3503, 0.432, 0.9149], ["O", 0.3158, 0.6324, 0.6368], ["N", 0.509, 0.4839, 0.964], ["O", 0.3959, 0.0707, 0.6807], ["N", 0.3987, 0.1036, 0.8382], ["Mg", 0.5928, 0.075, 0.6788], ["Mg", 0.9699, 0.1463, 0.6585], ["Si", 0.3332, 0.0251, 0.9493], ["Si", 0.6784, 0.5497, 0.8173], ["N", 0.7674, 0.2117, 0.772], ["O", 0.7155, 0.991, 0.811], ["O", 0.5934, 0.6995, 0.9178], ["N", 0.9715, 0.4736, 0.6398], ["Si", 0.3601, 0.5245, 0.7552], ["Mg", 0.0151, 0.4371, 0.6992], ["O", 0.2994, 0.381, 0.7765], ["Si", 0.6417, 0.8392, 0.6753], ["N", 0.3813, 0.653, 0.9588]]}, "definitions": "The barrier for holes is the channel's valence edge less the insulator's, and that for electrons is the insulator's conduction edge less the channel's. By our own rule, the glass's valence edge passes over one filled level for every 20 anions, which in oxides usually puts it 0.2 to 0.7 eV under the highest, and with nitrogen can put it further. Its conduction edge passes over up to as many empty levels that are spread over fewer than ten atoms.", "run_times": ["r²SCAN and HSE06 on the channel's crystal (8 atoms): 8 s on 16 vCPUs (Intel Xeon).", "melt, quench and vibrations of the glass with PET-MAD, 6 runs (125 atoms): 2,626 to 3,524 s each on 4 vCPUs (AMD EPYC).", "r²SCAN relaxation of the glass in the DFT code, 6 runs (125 atoms): 134 to 455 s each on 16 vCPUs (AMD EPYC, Intel Xeon).", "levels of the glass in the DFT code, once with HSE06 and twice with dielectric-dependent PBE0, 6 runs (125 atoms): 234 to 472 s each on 16 vCPUs (AMD EPYC, Intel Xeon).", "melt and quench of the insulator on the channel with PET-MAD, 10 runs (299 atoms): 787 to 2,146 s each on 16 vCPUs (AMD EPYC, Intel Xeon).", "r²SCAN relaxation of the stack in the DFT code, 10 runs (395 atoms): 208 to 486 s each on 16 vCPUs (Intel Xeon)."]}